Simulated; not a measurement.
{"formula": "LiY2IrO6", "space_group": "P2_1/c", "property": "orbital make-up of the electronic states", "method": {"name": "r²SCAN, with Löwdin's projections of the states", "program": "our DFT code", "known_error": "In our tests on 61 crystals, our DFT code and VASP agreed within 0.05 eV on a centre and 1 point on a share nine times in ten, but another choice of orbitals often changes a share by 10 to 60% of itself, and typically moves a centre by 0.1 eV, or by 0.3 for an early metal's d and 0.7 for a metal's p."}, "notes": ["Our DFT code projects the states on free atoms' orbitals, made orthogonal by Löwdin's method, and our own script averages over energy, so counts and shares are approximate.", "A shell's centre is the mean energy of the middle 80% of its filled states, over all its element's atoms, and its marks are the means around their 10% and 90% points. Its count includes its share of the bonds, so a formally empty shell has one too.", "What a shell has below the lowest energy that is counted, as in the 2s bands of N, O and F, is left out, so its count can be short.", "Energies are from the valence-band top, and states are counted down to −12 eV. A shell may have gaps between its marks, so its centre is a mean and needn't be a level. Weight in a distant band can pull a mark far out, and the centre too.", "The shares of the highest filled and the lowest empty state are means over any states that are degenerate with them. Those within 0.3 eV can differ, since a flatter band nearby can outweigh that state.", "The rest of the states lies in shells that aren't named, such as most elements' outer s, or in no orbital, as between the atoms. Most metals' empty p shells aren't projected on, so their neighbours' counts and shares take in part of that weight.", "The d shell of Y is wide enough to take in part of the neighbours' states, so its weight in the filled states can be too high.", "These states are calculated without spin–orbit coupling, which would split Ir 5d.", "The remaining notes are on the crystal's structure and ground state.", "The magnetic orders were compared without spin–orbit coupling, which is strong on Ir, and can change which is lowest.", "r²SCAN can choose the wrong magnetic order, or give one to a crystal that really has none."], "caution": "The crystal's structure or ground state is in some doubt; see the notes after the results.", "structure": {"cell": {"a": 5.26, "b": 5.653, "c": 9.079, "beta": 123.18}, "sites": [["Li", "2a", 0, 0, 0], ["Y", "4e", 0.2228, 0.0801, 0.7438], ["Ir", "2d", 0.5, 0, 0.5], ["O", "4e", 0.1334, 0.1847, 0.4428], ["O", "4e", 0.2718, 0.7097, 0.439], ["O", "4e", 0.369, 0.0428, 0.2507]], "relaxed_in": "r²SCAN", "starting_structure": "a guess, made by putting other elements into another crystal's structure, and relaxing or resizing it with learned potentials"}, "values": {"filled_shells": {"Y 4d": {"electrons_per_atom": 1.2, "centre_eV": -4.08, "lower_mark_eV": -6.4, "upper_mark_eV": -1.9}, "Ir 5d": {"electrons_per_atom": 6.4, "centre_eV": -4.6, "lower_mark_eV": -6.8, "upper_mark_eV": -0.4}, "O 2p": {"electrons_per_atom": 4.9, "centre_eV": -3.56, "lower_mark_eV": -6.2, "upper_mark_eV": -1.7}}, "shares_within_0.3_eV_of_the_valence_band_top_percent": {"Ir 5d": 51, "O 2p": 43, "Y 4d": 4, "the rest": 2}, "shares_within_0.3_eV_of_the_conduction_band_bottom_percent": {"Ir 5d": 54, "O 2p": 40, "Y 4d": 4, "the rest": 2}, "shares_of_the_highest_filled_state_percent": {"Ir 5d": 49, "O 2p": 46, "Y 4d": 3, "the rest": 2}, "shares_of_the_lowest_empty_state_percent": {"Ir 5d": 54, "O 2p": 37, "Y 4d": 6, "the rest": 3}}, "ground_state": {"method": "r²SCAN", "program": "our DFT code", "energy_above_hull_meV_per_atom": 6, "magnetic_order": "antiferromagnetic"}, "notes_on_the_results": {"notes": ["The remaining notes are on the crystal's structure and ground state.", "The ground state's band edges weren't searched for again with spin–orbit coupling, so its gap with that may be too wide.", "Without a U, the gap in r²SCAN of a compound with moments on an open d shell can be several times too narrow.", "By the formula's charges, its Ir has four 5d electrons, and in an octahedron spin–orbit coupling usually leaves such an ion with no moment (J = 0). So the real crystal may well have no moments on Ir, and no order of them. In our tests K₂OsBr₆ and Ba₂YIrO₆ kept their moments even with the coupling, though both are really non-magnetic (Warzanowski et al., doi:10.1103/PhysRevB.108.125120, 2023; and Hammerath et al., arXiv:1707.06027, 2017)."]}, "run_times": {"this_property": ["Our DFT code, r²SCAN single point with density of states (40 atoms, 72 k-points, 440-point k-mesh for the density of states, spin-polarised): 4.4 min on 16 vCPUs (AMD EPYC)."]}}